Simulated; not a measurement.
{"formula": "GeP2", "space_group": "Pbam", "property": "point defect", "of": {"defect": "interstitial H"}, "method": {"name": "r²SCAN+rVV10 supercell at one k-point, searched from several starting structures in PBEsol, corrected for its size, and set against HSE06's band edges", "program": "VASP 6.6.1, with our DFT code for the band edges and the permittivity, and pydefect 0.10.1 for the correction"}, "notes": ["Charges from +1 to −1 were calculated, in a supercell of 72 atoms whose images lie 10.1 Å apart. There, at one mean-value k-point, away from Γ, VASP relaxed 13 defect structures with PBEsol, and then, with r²SCAN+rVV10, the best at each charge that the defect held. A relaxation stops, often at its first step in the second functional, once it is predicted to gain under 4 meV more in the first or 8 meV in the second, and that gain is counted. One that runs out of steps may have up to 50 meV left. The size correction (after Kumagai and Oba) uses a static permittivity of 9.5 to 12.1 by axis.", "H₂ is taken as no richer than at 1000 K and 1 bar, and all else is at 0 K.", "Only its likeliest places were calculated, so a lower one may have been missed. Only the nearest neighbours are listed, so longer bonds may be left out.", "The remaining notes are on the crystal's structure and ground state.", "The gap in r²SCAN+rVV10 is typically 20 to 30% too narrow, by our tests."], "caution": "The crystal's structure or ground state is in some doubt; see the notes after the results.", "values": {"host_band_gap_eV": 1.64, "stable_charges": [1, -1], "further_charges_may_be_stable": true, "transition_levels": [{"charges": "+1/-1", "above_valence_band_eV": 1.18, "below_conduction_band_eV": 0.46}], "formation_energy_with_fermi_level_at_valence_band_top_eV": {"+1": 0.35, "0": 1.59, "-1": 2.72}, "formation_energy_with_fermi_level_in_mid_gap_eV": 1.17, "growth_for_these_energies": {"favours_the_defect": "most", "chemical_potentials_from_elements_at_0_K_eV": {"H": -0.71}, "in_equilibrium_with": ["H₂ gas at 1000 K and 1 bar"]}, "capture_of_a_carrier": {"charge_before": -1, "captures": "hole", "zero_phonon_line_eV": 1.13, "relaxation_energy_eV": 0.61, "mean_phonon_energy_meV": null, "huang_rhys_factor": null, "classical_barrier_to_nonradiative_capture_eV": null, "emission_peak_if_radiative_eV": 0.51, "emission_width_at_300_K_eV": 0.44}}, "structure": {"cell": {"a": 10.056, "b": 14.477, "c": 3.504}, "sites": [["Ge", "4g", 0.0849, 0.1429, 0], ["Ge", "4h", 0.1978, 0.7686, 0.5], ["P", "4g", 0.1561, 0.2957, 0], ["P", "4g", 0.2242, 0.5486, 0], ["P", "4h", 0.0542, 0.8959, 0.5], ["P", "4h", 0.1123, 0.6121, 0.5]], "relaxed_in": "r²SCAN+rVV10", "starting_structure": "a guess, made by putting other elements into another crystal's structure, and relaxing or resizing it with learned potentials"}, "ground_state": {"method": "r²SCAN+rVV10", "program": "our DFT code", "energy_above_hull_meV_per_atom": 3, "magnetic_order": "none"}, "notes_on_the_results": {"notes": ["Aligned by the mean electrostatic potential, HSE06's valence-band top lies 0.23 eV below r²SCAN+rVV10's, and its conduction-band bottom 0.20 eV above r²SCAN+rVV10's, whose gap is 1.21 eV with the supercell's settings. Unless it is said below, a deep level stays put while those edges move, so its depth changes by that edge's shift.", "The level (+1/−1) takes more than one electron at once, but there the charge 0 lies 0.06 eV higher, so near that a negative U isn't shown.", "At a charge of +1, it has 1 P at 1.39 Å. At a charge of −1, it has 1 P at 1.40 Å, and one P atom has moved 0.9 Å towards it.", "At a charge of −1 the defect can capture a hole from the valence-band top, which frees 1.13 eV. The atoms then rearrange, by 10.6 amu^½ Å in mass-weighted distance, and give 0.61 eV to phonons, so the emission peaks at 0.51 eV. An atom moves by 1.5 Å or more, so that distance is too long if a like site lies nearer. By the forces that set off that motion, the phonons' mean energy is 31 meV, and so the Huang–Rhys factor is 20. That makes the band 0.32 eV wide at half its height in the cold, and 0.44 eV at 300 K. The two states' parabolas cross 0.11 eV up, which is the classical barrier to capture without light. Any error in HSE06's gap passes into these energies. This capture is at the level (0/−1), 1.13 eV above the valence-band top and 0.51 eV below the conduction-band bottom. That isn't among the levels above, since the state at a charge of 0 misses being stable by 0.06 eV where it comes nearest. In that state, with one unpaired electron and 67% of the atoms' spin on four P and one Ge, it has 1 P at 1.39 Å. One pair of parabolas doesn't describe so long a move, so the phonons' energy, the Huang–Rhys factor and the barrier can't be trusted. In our tests in GaN, this method's emission peaks were 0.15 to 0.9 eV too low.", "H is bonded at −1 as it is at +1, so it isn't a hydride there, and the two electrons are on the host.", "The remaining notes are on the crystal's structure and ground state.", "Learned potentials relaxed some other structures of this formula and put them higher, and DFT didn't calculate them, so one may still be lower."], "on_the_method": {"known_error": "This sort of defect wasn't checked systematically, but donors' levels deeper than 0.1 eV were 0.4 eV from measured ones on average, and anion vacancies' 0.6 eV; formation energies were 0.5 eV off for Schottky and Frenkel pairs, nearly all in halides, and a like calculation of neutral oxygen vacancies was 0.8 eV off."}}, "run_times": {"this_property": ["Our DFT code, r²SCAN single point (24 atoms, 20 k-points): 12 s on 4 vCPUs (AMD EPYC).", "Our DFT code, r²SCAN single point (24 atoms, 84 k-points): 12 s on 16 vCPUs (AMD EPYC).", "Our DFT code, r²SCAN single point with band energies, 2 runs (24 atoms, 20 k-points): 8 s (bands at 14 k-points) and 15 s (bands at 43 k-points) on 16 vCPUs (AMD EPYC).", "Our DFT code, r²SCAN single point with band energies, 2 runs (24 atoms, 20 k-points): 14 s (bands at 7 k-points) and 17 s (bands at 12 k-points) on 4 vCPUs (AMD EPYC).", "Our DFT code, HSE06 single point with band energies (24 atoms, 32 k-points, bands at 3 k-points): 3.4 min on 32 vCPUs (Intel Xeon).", "Our DFT code, r²SCAN single point with band energies (24 atoms, 32 k-points, bands at 4 k-points): 28 s on 4 vCPUs (Intel Xeon).", "Our DFT code, r²SCAN DFPT Γ-point phonons, permittivity and Born charges with their ground state (24 atoms, 60 k-points, further k-points of its own for the field's response): 7.1 min on 16 vCPUs (Intel Xeon).", "pydefect, finite-size charge corrections, 14 runs: 2 to 3 s each on 4 vCPUs (AMD EPYC), summing to 32 s.", "Its runs, timed or not, include those on the perfect crystal, and any on an element, but not those behind its hull of competing phases."]}}